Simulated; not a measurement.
{"formula": "BaSi2P2", "space_group": "P4_2mc", "property": "point defect", "of": {"defect": "Si vacancy", "site": ["Si", "4e", 0.1671, 0.5, 0.6136]}, "method": {"name": "r²SCAN supercell at one k-point, searched from several starting structures in PBEsol, corrected for its size, and set against HSE06's band edges", "program": "VASP 6.6.1, with our DFT code for the band edges and the permittivity, and pydefect 0.10.1 for the correction"}, "notes": ["Two or more of the vacancy's holes can bond the anions around it in many ways, and the search began from few of those. In our tests on cations' vacancies a wider one lowered some states by over 1 eV, and changed the stable charges of 25 of 38, mostly by adding a positive one low in the gap. So at the charges that hold that many holes the energy may be too high, and a stable charge or a level may be missing or wrong."], "caution": "Some of these results are doubtful; see the notes after them.", "values": {"host_band_gap_eV": 1.34, "stable_charges": [2, 1, 0, -2], "further_charges_may_be_stable": true, "transition_levels": [{"charges": "+2/+1", "above_valence_band_eV": 0.13, "below_conduction_band_eV": 1.21}, {"charges": "+1/0", "above_valence_band_eV": 0.46, "below_conduction_band_eV": 0.88}, {"charges": "0/-2", "above_valence_band_eV": 1.18, "below_conduction_band_eV": 0.16}], "formation_energy_with_fermi_level_at_valence_band_top_eV": {"+3": 2.58, "+2": 1.8, "+1": 1.94, "0": 2.4, "-2": 4.75}, "formation_energy_with_fermi_level_in_mid_gap_eV": 2.4, "growth_for_these_energies": {"favours_the_defect": "most", "chemical_potentials_from_elements_at_0_K_eV": {"Si": -0.01}, "in_equilibrium_with": ["solid Ba₃Si₄P₆ from the Materials Project"]}, "opposite_growth": {"chemical_potentials_from_elements_at_0_K_eV": {"Si": 0.0}, "in_equilibrium_with": ["elemental Si"], "adds_to_formation_energy_eV": 0.01}, "unpaired_electrons": {"+2": 0, "+1": 1, "0": 0, "-2": 0}, "capture_of_a_carrier": {"charge_before": 1, "captures": "electron", "zero_phonon_line_eV": 0.88, "relaxation_energy_eV": 0.33, "mean_phonon_energy_meV": 26, "huang_rhys_factor": null, "classical_barrier_to_nonradiative_capture_eV": 0.22, "emission_peak_if_radiative_eV": 0.54, "emission_width_at_300_K_eV": 0.32}}, "structure": {"cell": {"a": 7.509, "c": 8.347}, "sites": [["Ba", "2a", 0, 0, 0], ["Ba", "2c", 0, 0.5, 0.0302], ["Si", "4e", 0.1671, 0.5, 0.6136], ["Si", "4e", 0.3347, 0.5, 0.3704], ["P", "8f", 0.2382, 0.257, 0.7578]], "relaxed_in": "r²SCAN", "starting_structure": "a guess, made by putting other elements into another crystal's structure, and relaxing or resizing it with learned potentials"}, "ground_state": {"method": "r²SCAN", "program": "our DFT code", "energy_above_hull_meV_per_atom": 0, "magnetic_order": "none"}, "notes_on_the_results": {"notes": ["Charges from +4 to −2 were calculated, in a supercell of 60 atoms whose images lie 10.6 Å apart. There, at one mean-value k-point, away from Γ, VASP relaxed 25 defect structures with PBEsol, and then, with r²SCAN, the best at each charge that the defect held. A relaxation stops, often at its first step in the second functional, once it is predicted to gain under 4 meV more in the first or 8 meV in the second, and that gain is counted. One that runs out of steps may have up to 50 meV left. The size correction (after Kumagai and Oba) uses a static permittivity of 14.7 to 16.7 by axis. Of two sites it is on the one that is lowest at a charge of 0, by 0.07 eV in PBEsol. Its other charges were started only there, and on another site its levels may differ.", "Aligned by the mean electrostatic potential, HSE06's valence-band top lies 0.26 eV below r²SCAN's, and its conduction-band bottom 0.20 eV above r²SCAN's, whose gap is 0.87 eV with the supercell's settings. Unless it is said below, a deep level stays put while those edges move, so its depth changes by that edge's shift.", "The level (0/−2) is where those two charges cross, but the charge −1 may be stable between them, since its hole might trap itself in so polar a crystal, and no distortion that would trap it was calculated. The charge of 0 may not be stable at all, since the state at a charge of −1 may lie lower.", "At a charge of 0, one P atom nearby moves 1.5 Å towards the site, and then has 1 P at 2.22 Å and 2 Si at 2.37 to 2.50 Å. At a charge of +1, with one unpaired electron and 47% of the atoms' spin on one Si, one P atom nearby moves 1.6 Å towards the site, and then has 1 P at 2.20 Å and 2 Si at 2.36 to 2.53 Å. At a charge of +2, one P atom nearby moves 1.7 Å towards the site, and then has 1 P at 2.19 Å and 2 Si at 2.36 to 2.56 Å. At a charge of −2, one P atom nearby moves 1.1 Å towards the site, and then has 2 Si at 2.27 to 2.35 Å.", "At a charge of +1 the defect can capture an electron from the conduction-band bottom, which frees 0.88 eV. The atoms then move, by 12.5 amu^½ Å in mass-weighted distance, and give 0.33 eV to phonons, so the emission peaks at 0.54 eV. Of that relaxation, 0.06 eV is the correction for the cell's size, mostly for the ions' polarisation beyond it. The motion and its forces are only those within the cell. By the forces that set off that motion, the phonons' mean energy is 26 meV, and so the Huang–Rhys factor is 13. That makes the band 0.22 eV wide at half its height in the cold, and 0.32 eV at 300 K. The two states' parabolas cross 0.22 eV up, which is the classical barrier to capture without light. Any error in HSE06's gap passes into these energies. Stiff modes rule the phonons' mean energy, and far softer ones the atoms' motion, so that Huang–Rhys factor can't be trusted. In our tests in GaN, this method's emission peaks were 0.15 to 0.9 eV too low.", "That near the valence-band top, and at so high a charge, (+2/+1) may not lie in the gap at all, given the error of the correction for the cell's size.", "These further numbers aren't settled. With a calculated band mass of 0.31 free-electron masses, a hydrogen-like model would bind the hole at a charge of −1 by roughly 0.066 eV.", "With the Fermi level at the valence-band top, the formation energy is 3.49 eV at a charge of +4. By these runs that charge is never stable, and in a larger cell the defect may not keep it.", "At a charge of +3, where it isn't stable, the last carriers may be the band's own, which only so small a cell holds near the defect. The level (+2/+1) lies inside r²SCAN's own valence band, and would leave the gap if it moved with that edge to HSE06's. The level (0/−2) lies inside r²SCAN's own conduction band, and would leave the gap if it moved with that edge to HSE06's. Only the nearest neighbours are listed, so longer bonds may be left out.", "The remaining notes are on the crystal's structure and ground state.", "At its size, the gap in r²SCAN is typically 20 to 40% too narrow, by our tests, and can be under half the real one."], "on_the_method": {"known_error": "This sort of defect wasn't checked systematically, but donors' levels deeper than 0.1 eV were 0.4 eV from measured ones on average, and anion vacancies' 0.6 eV; formation energies were 0.5 eV off for Schottky and Frenkel pairs, nearly all in halides, and a like calculation of neutral oxygen vacancies was 0.8 eV off."}}, "run_times": {"this_property": ["Our DFT code, r²SCAN single point (20 atoms, 3×3×3 k-mesh): 17 s on 4 vCPUs (Intel Xeon).", "Our DFT code, HSE06 single point with band energies (20 atoms, 32 k-points, bands at 2 k-points): 4.5 min on 16 vCPUs (Intel Xeon).", "Our DFT code, r²SCAN single point with band energies (20 atoms, 54 k-points, bands at 4 k-points): 25 s on 4 vCPUs (Intel Xeon).", "Our DFT code, r²SCAN DFPT Γ-point phonons, permittivity and Born charges with their ground state (20 atoms, 48 k-points, further k-points of its own for the field's response): 1.7 min on 16 vCPUs (AMD EPYC).", "pydefect, finite-size charge corrections, 26 runs: 1 to 4 s each on 4 vCPUs, summing to 67 s.", "Its runs, timed or not, include those on the perfect crystal, and any on an element, but not those behind its hull of competing phases."]}}